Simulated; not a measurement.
{"title": "HCl splitting its H–Cl bond, from starts over GaF and N, on GaN(10-10), with one F on each top Ga and one H on each top N", "sort": "a cation's further halogenation", "process": "chemical etching, by neutral molecules or atoms in a vacuum, with no ions, light or solvent", "equation": "*GaF + HCl(g) → *GaF–Cl + H (on 1 N)", "notation": "A star marks an atom that is bound to the rest of the solid, a dot a dangling bond, and (g) one molecule or atom in the gas. A cation is written with every halogen that touches it, shared ones included, and without its other anions, so that isn't its valence.", "surface": "GaN(10-10), with one F on each top Ga and one H on each top N.", "molecules": ["HCl, hydrogen chloride"], "series": [{"series": "A molecule parts over two of the surface's atoms (the proton's relay: none; the surface: GaN(10-10), with one F on each top Ga and one H on each top N; the site: 1; the cation's halogens: F; the atoms to which its halves are drawn: Ga and N)", "what_changes": "the etchant", "here": "HCl"}, {"series": "A molecule parts over two of the surface's atoms (the etchant: HCl; the proton's relay: none; the cation's halogens: F; the atoms to which its halves are drawn: a cation and N)", "what_changes": "the surface and its site", "here": "GaN(10-10), with one F on each top Ga and one H on each top N; site 1, Ga and N"}], "method": {"slab": "The slab was cut from the bulk crystal, with 4 bilayers and the same ending on its back. That and the lowest 2 bilayers are held. The best arrangements from annealing with the learned potential PET-MAD-S were at most 0.01 eV lower in DFT. For this record DFT relaxed all but the 60 held atoms of the slab's 120 (Ga₄₈N₄₈H₁₂F₁₂), in a periodic cell of 10.85 by 10.35 Å at 118° (0.99 nm²) that is 27.5 Å high. The cell's sides and the held atoms' places were set beforehand, with our DFT code, another plane-wave PAW code.", "dft": "Plane-wave PAW DFT in VASP 6.6.1, with a cutoff of 500 eV, the Γ point alone, Gaussian smearing of 0.01 eV and a dipole correction. Each gas is one molecule in a box, at the same cutoff. The PAW datasets are VASP's Cl_h, F_GW_new, Ga_d, H_GW and N_GW_new, whose projectors are applied in real space on slabs. Structures were converged on r²SCAN+rVV10's own forces, to 0.03 eV/Å unless a doubt says otherwise, by our optimiser, in which a learned potential only chooses the next point. Each energy is then a single point from a fresh start, with its total moment held at a whole number. Where a closed shell on a slab had orbitals that polarise easily, or a narrow gap, a start with opposed moments was tried too, and a triplet if that won, if the gap was narrow or, in r²SCAN+rVV10, if one atom had filled and empty levels close together. A molecule with a small gap was tried at other total moments. Other methods began from r²SCAN+rVV10's moments, and on a slab kept an open shell's total. The lowest state is given, and that search can miss a lower one. The values in HSE06-D3(BJ), rev-vdW-DF2 and RPBE are such single points on r²SCAN+rVV10's structures, and not those methods' own minima or saddles. RPBE has no dispersion term, so can put a state that dispersion binds, as it does a large adsorbed molecule, far too high. Short launches in RPBE start each run, seed its spins, and print the charges of r²SCAN+rVV10's orbitals, which they then hold still. Their energies and forces, of which VASP can warn, aren't used. HSE06's exact exchange is on VASP's coarser grid (PRECFOCK = Fast), which by an estimate puts about 1% of such cases off by 0.02 to 0.05 eV, or over 10% of a small value.", "search": "Paths were searched with the potential PET-MAD (PET-MAD-S 1.6, learned from r²SCAN without spin), with D3(BJ) added. From 2 choices of reacting atoms it relaxed 96 poses with the bonds half made, tried to climb from 3 of them to saddles, and drove the bonds from 10 other starts, and found 5 paths, repeats included. 2 of the lowest paths were then tried in DFT. The record gives one that runs downhill from the gas if there is one, and otherwise the lowest, preferring those without side reactions. Each saddle has a negative curvature in DFT, and was followed down on both sides. A lower path, or another reaction altogether, may exist. Any barrier between the gas and the path's start wasn't searched for in DFT. Beside those counts, a second search from 22 new starts, with another learned potential, offered DFT one further path.", "zero_point_terms": "They are harmonic, from the vibrations of 11 atoms at and around the reacting bonds, with all the others held. DFT's are from central differences of 0.03 Å, which soften the turning of an X–H, so that a free H₂'s or HF's reads up to about 200i cm⁻¹. "}, "known_errors": ["This sort of step hasn't been checked against measurements. Where 17 saddles from the same search were set against experiments, mostly for small molecules on silicon and metals, r²SCAN+rVV10's energy from the gas was off by 0.38 eV on average (70% of their mean size), and too low in 16. These checks, and any counts of repeated searches, are from calculations in our DFT code, another code. The quickest 26 of 28 steps that were searched afresh in both codes had the same sort of outcome, though in one a search found only a part of the path. Their r²SCAN+rVV10 barriers and other energies differed by a mean 0.018 eV (under 2%), and by at most 0.05 eV but for two reaction energies (0.13 and 0.28 eV), whose searches probably found different products. The other 2 weren't compared.", "In a random 44 steps with a whole barrier, a harder search from another seed moved that by a mean 0.04 eV (3%), and lowered no highest saddle by over 0.05 eV, but in two it found only a barrier 0.3 or 0.5 eV (5 or 48%) higher. Of eight with a partial or stray path, it lowered one by 1.05 eV (75% of those barriers' mean). Of 11 with no barrier, it gave a saddle in one. ", "Energies are electronic ones, extrapolated to no smearing, with no zero-point, thermal or entropy terms and no spin–orbit coupling. They hold for this slab and coverage, and the slab's size wasn't varied for this case."], "doubts": ["Some of these results are doubtful; see the notes after them."], "reacting_bonds": {"mechanism_searched": "The molecule's Cl goes to Ga. Its H is drawn towards N, but may end elsewhere.", "site_and_mechanism": "over two bonded atoms", "bonds_to_form": ["Ga85–Cl121"], "bonds_to_break": ["Cl121–H122"], "pairs_that_the_search_drew_together": ["N81–H122"], "bonds_free_to_break_or_stay": ["Ga85–N81"]}, "outcome": "One saddle was found on the path.", "values": [{"quantity": "barrier", "definition": "The energy of the saddle less that of the path's start.", "eV": {"r²SCAN+rVV10": 2.45, "HSE06-D3(BJ)": 2.62, "rev-vdW-DF2": 2.49, "RPBE": 2.88}, "agreement": "The slab's 3 methods with dispersion span 0.17 eV, or 7% of r²SCAN+rVV10's value.", "zero_point_term_to_add_eV": {"r²SCAN+rVV10": -0.05}}, {"quantity": "saddle's energy from the gas", "definition": "The energy of the saddle less that of the reactants apart. It's negative where the saddle lies below the gas's level.", "eV": {"r²SCAN+rVV10": 1.96, "HSE06-D3(BJ)": 2.16, "rev-vdW-DF2": 2.08, "RPBE": 2.86}, "agreement": "The slab's 3 methods with dispersion agree on the sign, and span 0.20 eV, or 10% of r²SCAN+rVV10's value. RPBE, without dispersion, has the same sign as r²SCAN+rVV10.", "zero_point_term_to_add_eV": {"r²SCAN+rVV10": -0.01}}, {"quantity": "reverse barrier", "definition": "The energy of the saddle less that of the path's end.", "eV": {"r²SCAN+rVV10": 1.78, "HSE06-D3(BJ)": 1.74, "rev-vdW-DF2": 1.65, "RPBE": 1.72}, "agreement": "The slab's 3 methods with dispersion span 0.13 eV, or 7% of r²SCAN+rVV10's value.", "zero_point_term_to_add_eV": {"r²SCAN+rVV10": -0.16}}, {"quantity": "adsorption energy", "definition": "The energy of the path's start less that of the reactants apart. It's negative where the gas binds, before it reacts. Only places near the reacting sites were searched.", "eV": {"r²SCAN+rVV10": -0.48, "HSE06-D3(BJ)": -0.46, "rev-vdW-DF2": -0.41, "RPBE": -0.02}, "agreement": "The slab's 3 methods with dispersion agree on the sign, and span 0.07 eV, or 15% of r²SCAN+rVV10's value.", "zero_point_term_to_add_eV": {"r²SCAN+rVV10": 0.04}}, {"quantity": "reaction energy", "definition": "The energy of the path's end less that of the reactants apart. It's negative where the step releases energy. The product is the minimum in which this path ends, and may not be the lowest.", "eV": {"r²SCAN+rVV10": 0.18, "HSE06-D3(BJ)": 0.42, "rev-vdW-DF2": 0.43, "RPBE": 1.14}, "agreement": "The slab's 3 methods with dispersion agree on the sign, and span 0.25 eV, or 139% of r²SCAN+rVV10's value. RPBE, without dispersion, has the same sign as r²SCAN+rVV10.", "zero_point_term_to_add_eV": {"r²SCAN+rVV10": 0.15}}, {"quantity": "reaction energy to the lowest product found"}], "rate_constants": {"about": "log₁₀ of rates in s⁻¹ over one saddle at one site, by harmonic transition-state theory. Each takes its method's energies, and r²SCAN+rVV10's quantum vibrations of the atoms that the zero-point terms cover, with those under 50 cm⁻¹ raised to that. The spread is that of the methods with dispersion. It isn't the whole error, since tunnelling, other paths, anharmonic motion and the other atoms' entropy are left out. None is given where a barrier is too low for the theory, or from a molecule that the method binds by under 3kT. They haven't been checked against measurements, and aren't rates of growth or etching.", "tables": [{"of": "From the gas over the saddle. It's for a free site and an ideal gas at 1 Torr, and holds while adsorbed molecules mostly desorb again. None is given where they would mostly fill the site.", "rates": [{"celsius": 25, "log10_per_second": {"r²SCAN+rVV10": -30.6, "HSE06-D3(BJ)": -33.9, "rev-vdW-DF2": -32.7, "RPBE": -45.8}, "spread_in_decades": 3.3}, {"celsius": 250, "log10_per_second": {"r²SCAN+rVV10": -16.5, "HSE06-D3(BJ)": -18.4, "rev-vdW-DF2": -17.6, "RPBE": -25.1}, "spread_in_decades": 1.9}, {"celsius": 600, "log10_per_second": {"r²SCAN+rVV10": -8.8, "HSE06-D3(BJ)": -9.9, "rev-vdW-DF2": -9.5, "RPBE": -14.0}, "spread_in_decades": 1.1}]}, {"of": "From the path's start over the saddle. The molecule can desorb instead, so this doesn't rank gases by how readily they react.", "rates": [{"celsius": 25, "log10_per_second": {"r²SCAN+rVV10": -29.1, "HSE06-D3(BJ)": -32.0, "rev-vdW-DF2": -29.8, "RPBE": null}, "spread_in_decades": 2.9}, {"celsius": 250, "log10_per_second": {"r²SCAN+rVV10": -11.7, "HSE06-D3(BJ)": -13.4, "rev-vdW-DF2": -12.2, "RPBE": null}, "spread_in_decades": 1.7}, {"celsius": 600, "log10_per_second": {"r²SCAN+rVV10": -2.5, "HSE06-D3(BJ)": -3.5, "rev-vdW-DF2": -2.8, "RPBE": null}, "spread_in_decades": 1.0}]}, {"of": "Backwards from the path's end over the saddle.", "rates": [{"celsius": 25, "log10_per_second": {"r²SCAN+rVV10": -14.8, "HSE06-D3(BJ)": -14.1, "rev-vdW-DF2": -12.6, "RPBE": -13.8}, "spread_in_decades": 2.2}, {"celsius": 250, "log10_per_second": {"r²SCAN+rVV10": -2.8, "HSE06-D3(BJ)": -2.4, "rev-vdW-DF2": -1.6, "RPBE": -2.2}, "spread_in_decades": 1.2}, {"celsius": 600, "log10_per_second": {"r²SCAN+rVV10": 3.6, "HSE06-D3(BJ)": 3.9, "rev-vdW-DF2": 4.4, "RPBE": 4.0}, "spread_in_decades": 0.8}]}]}, "states": {"about": "All of these are r²SCAN+rVV10's, unless a key names another method. An atom's number is its place in the cell, and a bonded neighbour is any atom within about 1.3 times the sum of the covalent radii, which at a saddle can be a mere contact. Energies count from the surface before the step, with any arriving gas far away. An imaginary wavenumber is from DFT's curvature along a direction that the optimiser's model gave, so its size is roughly a lower limit. Stiff vibrations are the harmonic ones above 1300 cm⁻¹, of the atoms around the reacting bonds alone. A slab's gap and edges are those of the whole thin slab at its k-points, surface states and underside included, so they aren't the material's own. Where a molecule has no bound empty level, its LUMO is a state of its box. The dipole is the whole cell's, and is positive where its positive end is on top. Bader's charges are from VASP's smooth valence density, in basins that critic2 found, and in tests lay up to 0.23 e from those of our DFT code (about 6% of Si's, and 10% of H's). ", "in_order": [{"state": "the surface before the step", "is": "a minimum", "lengths_Å": {"Ga85–N81": 1.94}, "stiff_vibrations_per_cm": [3362], "bonded_neighbours_Å": {"N81": "Ga75 1.93, Ga63 1.94, Ga85 1.94, Ga87 1.94", "Ga85": "F97 1.78, N91 1.94, N79 1.94, N81 1.94"}, "bader_charges_e": {"N81": -1.61, "Ga85": 1.75}, "gap_eV": {"r²SCAN+rVV10": 2.89, "HSE06-D3(BJ)": 3.85}, "band_edges_from_the_vacuum_eV": {"r²SCAN+rVV10": {"highest_filled": -8.09, "lowest_empty": -5.2}, "HSE06-D3(BJ)": {"highest_filled": -8.71, "lowest_empty": -4.86}}, "dipole_e_Å": -0.02}, {"state": "the arriving gas", "is": "a molecule of HCl", "lengths_Å": {"Cl121–H122": 1.28}, "stiff_vibrations_per_cm": [2979], "bonded_neighbours_Å": {"Cl121": "H122 1.28", "H122": "Cl121 1.28"}, "bader_charges_e": {"Cl121": -0.3, "H122": 0.3}, "homo_lumo_gap_eV": {"r²SCAN+rVV10": 7.79, "HSE06-D3(BJ)": 8.3}}, {"state": "the path's start", "is": "a minimum", "energy_eV": -0.48, "lengths_Å": {"Ga85–Cl121": 3.8, "Cl121–H122": 1.29, "N81–H122": 3.91, "Ga85–N81": 1.94}, "stiff_vibrations_per_cm": [2846, 3340], "bonded_neighbours_Å": {"N81": "Ga75 1.93, Ga63 1.93, Ga85 1.94, Ga87 1.94", "Ga85": "F97 1.79, N91 1.93, N79 1.94, N81 1.94", "Cl121": "H122 1.29", "H122": "Cl121 1.29"}, "bader_charges_e": {"N81": -1.62, "Ga85": 1.75, "Cl121": -0.33, "H122": 0.36, "sum over the atoms from the gas": 0.03}, "gap_eV": {"r²SCAN+rVV10": 2.9, "HSE06-D3(BJ)": 3.86}, "dipole_e_Å": 0.02}, {"state": "the saddle", "is": "a saddle", "energy_eV": 1.96, "lengths_Å": {"Ga85–Cl121": 2.67, "Cl121–H122": 1.62, "N81–H122": 1.32, "Ga85–N81": 2.09}, "angles_deg": {"H122–Cl121–Ga85": 45, "N81–Ga85–Cl121": 74}, "imaginary_wavenumber_per_cm": 1012, "stiff_vibrations_per_cm": [1515, 3336], "bonded_neighbours_Å": {"N81": "H122 1.32, Ga75 1.96, Ga87 2.08, Ga85 2.09, Ga63 2.10", "Ga85": "F97 1.81, H122 1.92, N79 1.93, N91 1.93, N81 2.09, Cl121 2.67", "Cl121": "H122 1.62, Ga85 2.67, Ga87 2.67", "H122": "N81 1.32, Cl121 1.62, Ga85 1.92, Ga87 1.92"}, "bader_charges_e": {"N81": -1.58, "Ga85": 1.75, "Cl121": -0.51, "H122": 0.35, "sum over the atoms from the gas": -0.16}, "gap_eV": {"r²SCAN+rVV10": 2.89, "HSE06-D3(BJ)": 3.85}, "dipole_e_Å": -0.08, "other_bonds_since_the_reactants": "Ga87–Cl121 and Ga87–H122 formed"}, {"state": "the path's end", "is": "a minimum", "energy_eV": 0.18, "lengths_Å": {"Ga85–Cl121": 2.15, "Cl121–H122": 2.65, "N81–H122": 1.01, "Ga85–N81": 3.1}, "stiff_vibrations_per_cm": [3231, 3541], "bonded_neighbours_Å": {"N81": "H122 1.01, Ga63 1.94, Ga87 1.94, Ga75 1.95", "Ga85": "F97 1.86, N91 1.93, N79 1.96, Cl121 2.15", "Cl121": "Ga85 2.15", "H122": "N81 1.01"}, "bader_charges_e": {"N81": -1.49, "Ga85": 1.68, "Cl121": -0.56, "H122": 0.37, "sum over the atoms from the gas": -0.19}, "gap_eV": {"r²SCAN+rVV10": 2.88, "HSE06-D3(BJ)": 3.84}, "dipole_e_Å": 0.12, "other_bonds_since_the_reactants": "Ga88–F102 and Ga90–F97 formed"}]}, "structures": {"about": "Positions in Å of the reacting groups and the atoms that hold them, with the vacuum along +z. The minima and saddles are r²SCAN+rVV10's. The slab is periodic in its plane, so two bonded atoms may be printed a cell apart.", "the path's start": "Ga63 -0.91 8.34 13.99; Ga75 0.32 6.08 15.86; N79 -3.40 6.26 15.82; N81 -0.60 7.77 15.82; Ga85 -2.29 7.56 16.74; Ga87 0.49 9.07 16.75; N91 -3.22 9.26 16.74; F97 -1.87 6.90 18.35; Cl121 -1.72 9.82 19.74; H122 -1.12 8.69 19.58", "the saddle": "Ga63 -0.90 8.33 14.07; Ga75 0.34 6.03 15.91; N79 -3.45 6.23 15.77; N81 -0.59 7.75 16.07; Ga85 -2.49 7.48 16.88; Ga87 0.67 9.19 16.88; N91 -3.26 9.24 16.74; F97 -2.44 6.24 18.19; Cl121 -1.03 8.56 18.83; H122 -0.70 7.95 17.37", "the path's end": "Ga63 -0.90 8.36 13.95; Ga75 0.38 6.01 15.84; N79 -3.48 6.28 15.98; N81 -0.41 7.78 15.74; Ga85 -2.99 7.50 17.43; Ga87 0.57 9.10 16.78; N91 -3.33 9.31 16.86; F97 -4.33 6.74 18.48; Cl121 -1.38 7.21 18.81; H122 -1.30 7.65 16.20"}, "notes_on_the_results": {"doubts": ["By the path's end, Ga88–F102 formed too. The search didn't ask for that, and the energies include it."]}, "run_times": ["search for the step's paths with the learned potential PET-MAD and D3(BJ) (122 atoms): 3,351 s on 16 vCPUs (AMD EPYC).", "starts for a second search with the learned potential PET-MAD and D3(BJ) (122 atoms): 248 s on 8 vCPUs (AMD EPYC).", "searches for saddles and their ends with a learned potential, and not DFT (122 atoms): 107 s on one shared H100.", "single points on a second search's paths with the learned potential PET-MAD and D3(BJ) (122 atoms): 38 s on 4 vCPUs (AMD EPYC).", "r²SCAN+rVV10 relaxation in VASP, with the learned potential PET-MAD choosing the steps, 6 runs (120 to 122 atoms): 491 to 1,537 s each on 32 vCPUs (AMD EPYC, Intel Xeon).", "r²SCAN+rVV10 single point in VASP, after a rough start in RPBE, 9 runs (120 to 122 atoms): 270 to 679 s each on 32 vCPUs (AMD EPYC).", "r²SCAN+rVV10 relaxation of a molecule in VASP, with the learned potential PET-MAD choosing the steps (2 atoms): 57 s on 8 vCPUs (AMD EPYC).", "r²SCAN+rVV10 single point of a molecule in VASP, after a rough start in RPBE (2 atoms): 91 s on 8 vCPUs (AMD EPYC).", "r²SCAN+rVV10 search for saddles and their ends in VASP, with the learned potential PET-MAD choosing the steps (122 atoms): 9,937 s on 32 vCPUs (AMD EPYC).", "search for the lowest product with the learned potential PET-MAD and D3(BJ) (122 atoms): 541 s on 16 vCPUs (AMD EPYC).", "rev-vdW-DF2 single point in VASP, after a rough start in RPBE, 5 runs (120 to 122 atoms): 291 to 380 s each on 16 vCPUs (AMD EPYC, Intel Xeon).", "RPBE single point in VASP, after a rough start in RPBE, 5 runs (120 to 122 atoms): 255 to 425 s each on 16 vCPUs (AMD EPYC, Intel Xeon).", "HSE06-D3(BJ) single point in VASP, after a rough start in RPBE, 5 runs (120 to 122 atoms): 834 to 1,063 s each on 32 vCPUs (AMD EPYC, Intel Xeon).", "rev-vdW-DF2 single point of a molecule in VASP, after a rough start in RPBE (2 atoms): 48 s on 8 vCPUs (AMD EPYC).", "RPBE single point of a molecule in VASP, after a rough start in RPBE (2 atoms): 26 s on 8 vCPUs (AMD EPYC).", "HSE06-D3(BJ) single point of a molecule in VASP, after a rough start in RPBE (2 atoms): 37 s on 8 vCPUs (AMD EPYC).", "r²SCAN+rVV10 force constants by finite differences in VASP, 4 runs (120 to 122 atoms): 5,601 to 10,240 s each on 32 vCPUs (AMD EPYC, Intel Xeon).", "r²SCAN+rVV10 force constants by finite differences in VASP (2 atoms): 359 s on 8 vCPUs (AMD EPYC)."]}